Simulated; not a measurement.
{"formula": "Ag3Rh2NpS6", "space_group": "C2/m", "property": "band gap", "method": {"name": "HSE06, without phonons or spin–orbit coupling", "program": "dft", "known_error": "We have no test on such magnets, and in our tests on four magnetic dioxides of actinides HSE06 missed the measured gap by 0.3 eV on average."}, "notes": ["Whether the gap is direct is judged in the zone of the magnetic cell, which is twice as large as the crystal's primitive cell and folds its bands.", "HSE06 with spin–orbit coupling isn't set up here for magnets.", "Spin–orbit coupling, which is left out, splits a partly filled f shell, and may change this gap markedly.", "The remaining notes are on the crystal's structure and ground state.", "A partly filled 5f shell has several states in r²SCAN, and a calculation can end in one that is up to 0.1 eV per atom above the lowest, with another gap and another ranking of the magnetic orders.", "The ground state's moments on neptunium are the spins alone, without the orbital moments that spin–orbit coupling brings. The real moments on neptunium, and their order, may be quite different, or they may vanish.", "r²SCAN puts the filled 5f levels of neptunium too high and the empty ones too low, so the real gap may be much wider than r²SCAN's.", "The ground state's band edges weren't searched for again with spin–orbit coupling, so its gap with that may be too wide. The ground state's two gaps alone don't show whether spin–orbit coupling has inverted the bands.", "r²SCAN can choose the wrong magnetic order, or give one to a crystal that really has none."], "caution": "Some of these results are doubtful; see the notes after them.", "structure": {"cell": {"a": 6.201, "b": 10.724, "c": 6.841, "beta": 105.2}, "sites": [["Ag", "2a", 0, 0, 0], ["Ag", "4g", 0, 0.3508, 0], ["Rh", "4h", 0, 0.1669, 0.5], ["Np", "2d", 0, 0.5, 0.5], ["S", "4i", 0.1862, 0, 0.7176], ["S", "8j", 0.2505, 0.3101, 0.7171]], "relaxed_in": "r²SCAN", "starting_structure": "a calculated one from the Alexandria database"}, "values": {"band_gap_eV": 0.9, "gap_type": "indirect", "least_direct_gap_eV": 1.1, "band_gap_with_spin_orbit_eV": null}, "ground_state": {"method": "r²SCAN", "program": "dft", "energy_above_hull_meV_per_atom": 51, "band_gap_eV": 0.15, "band_gap_with_spin_orbit_eV": 0.07, "magnetic_order": "antiferromagnetic"}, "notes_on_the_results": {"notes": ["HSE06's state is the lower of two that were found with the d or f orbitals filled differently, by 2 meV per atom.", "The remaining notes are on the crystal's structure and ground state.", "A run with spin–orbit coupling can settle in several states, so it was started both afresh and from the saved density of a run without the coupling. The start from the density gives the values with the coupling, since it ended 97 meV per Np atom below the fresh start, which had a gap of 0.23 eV. These starts can't rule out a still lower state. Each run that read the density was on the DFT code, and its time includes a repeat of the run that saved it."]}, "run_times": {"this_property": ["HSE06 single point with band energies, 2 runs (24 atoms, 18 k-points, bands at 9 k-points, spin-polarised): 26 to 58 min each on 16 vCPUs (Intel Xeon).", "PBEsol+U single point, 2 runs (24 atoms, 8 k-points, spin-polarised): 30 to 57 s each on 4 vCPUs (Intel Xeon).", "PBEsol+U search for the lowest filling of the orbitals (24 atoms, 8 k-points, spin-polarised, light settings): 2.1 min on 4 vCPUs (Intel Xeon).", "Together these used 23 vCPU-hours."]}}